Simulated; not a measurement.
{"formula": "ScPd14Au", "space_group": "P4/mmm", "property": "Mössbauer parameters", "of": {"nucleus": "197Au"}, "method": {"name": "r²SCAN", "program": "dft", "known_error": "Those of linear gold(I) were 11 to 38% too small, and those of square-planar gold(III) up to 1.9 mm/s off, most of all where the measured one is near zero."}, "notes": ["Spin–orbit coupling is left out, which can move the gradients at and beside Au. In our tests it moved some heavy elements' by next to nothing, and Bi's in Bi₂Se₃ by over half."], "structure": {"cell": {"a": 5.557, "c": 7.905}, "sites": [["Sc", "1a", 0, 0, 0], ["Pd", "1b", 0, 0, 0.5], ["Pd", "1d", 0.5, 0.5, 0.5], ["Pd", "2e", 0, 0.5, 0.5], ["Pd", "2f", 0, 0.5, 0], ["Pd", "8r", 0.2483, 0.2483, 0.2509], ["Au", "1c", 0.5, 0.5, 0]], "relaxed_in": "r²SCAN", "starting_structure": "a calculated one from the Alexandria database"}, "values": {"sites": {"Au": {"isomer_shift_mm_per_s": null, "quadrupole_splitting_mm_per_s": 0.26, "Vzz_1e21_V_per_m2": 2.43, "asymmetry": 0, "Vzz_axis": "along c"}}}, "ground_state": {"method": "r²SCAN", "program": "dft", "energy_above_hull_meV_per_atom": 8, "magnetic_order": "none"}, "notes_on_the_results": {"notes": ["The parameters are for atoms at rest. Velocities are for the γ ray of 77.3 keV. The splitting has the sign of eQVzz, for the ground level's tabulated quadrupole moment Q of +547 mb (Stone, IAEA, INDC(NDS)-0833, 2021).", "At Au the isomer shift comes out as +1.20 mm/s.", "By Löwdin's projections in the DFT code, Au's d orbitals hold 9.69 electrons, and dxy + dx²−y² − (dxz + dyz)/2 − dz² is 0.00, with z along the axis of Vzz. These counts move charge from anions to cations, so they compare only between sites with like neighbours, and to about 0.03 electron. A positive imbalance makes Vzz more positive, but uneven p orbitals, which aren't counted, often outweigh it.", "The isomer shift is against a source in Pt, from the density at the nucleus by a straight line that is fitted to the measured shifts of 12 sites. It misses those by nearly a fifth of their range, so the shift isn't given as a value."]}, "run_times": {"this_property": ["r²SCAN single point with electric field gradients (16 atoms, 768 k-points): 2.9 min on 4 vCPUs (Intel Xeon).", "r²SCAN single point with electric field gradients on a coarser k-mesh as a check (16 atoms, 392 k-points): 1.9 min on 4 vCPUs (Intel Xeon).", "r²SCAN single point (16 atoms, 864 k-points): 19 s on 16 vCPUs (AMD EPYC).", "Together these used 24 vCPU-minutes."]}}